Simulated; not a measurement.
{"title": "On bare rutile SnO₂(110), one Sn atom takes 2 tfac", "sort": "removal by an acid", "process": "A model of a step in thermal atomic layer etching. Materials and reagents are varied systematically, so this pair needn't be a known or workable etch.", "surface": "bare rutile SnO₂(110). The reacting atom is one of the top Sn atoms, chosen for its low coordination. It starts with 5 O as neighbours.", "notation": "Each energy is that of its equation's right side less the left, so it's negative where energy is released. What isn't in square brackets is a gas. tfac is trifluoroacetylacetonate.", "series": [{"series": "On oxides, a metal atom takes 2 tfac", "what_changes": "the surface", "here": "bare rutile SnO₂(110)"}, {"series": "On the (110) face of a rutile dioxide, a metal atom takes 2 tfac", "what_changes": "the compound", "here": "SnO₂"}, {"series": "On bare rutile SnO₂(110), one Sn atom takes 2 of an anionic ligand", "what_changes": "the ligand", "here": "tfac"}, {"series": "On bare rutile SnO₂(110), one Sn atom takes one tfac after another", "what_changes": "their number", "here": 2}], "method": {"slab": "The slab was cut from the bulk crystal, with 4 trilayers, of which the lowest 2 are held. Its back is bare and relaxed. For this record DFT relaxed all but the 72 held atoms of the slab's 144 (Sn₄₈O₉₆), in a periodic cell of 11.71 by 11.71 Å at 70° (1.29 nm²) that is 32.5 Å high.", "dft": "Plane-wave PAW DFT in our DFT code, with a cutoff of 570 eV (around which the plane waves fade out), the Γ point alone, Gaussian smearing of 0.02 eV and a dipole correction. Each gas is one molecule in a box, at the same cutoff. Structures were converged on r²SCAN+rVV10's own forces, to 0.03 eV/Å unless a doubt says otherwise, by our optimiser, in which a learned potential only chooses the next point. Each energy is then a single point with a search for lower electronic states, magnetic ones included. The values in HSE06-D3(BJ), rev-vdW-DF2, RPBE and ωB97M-V are such single points on r²SCAN+rVV10's structures, and not those methods' own minima or saddles. RPBE has no dispersion term, so can put a state that dispersion binds, as it does a large adsorbed molecule, far too high.", "search": "Each changed surface was searched with the potential PET-MAD-S 1.6, learned from r²SCAN without spin, with D3(BJ) added, in 432 to 528 relaxations from random starts, short hot dynamics, ligands placed anew, hops of anions and hops of protons. Only forms in which every ligand is whole and bonded to the reacting atom, and no other metal atom has moved by over 1.6 Å, were counted. Those counts include a deeper search, from new starts and with more moves of anions, for the surface with 1 tfac on its Sn atom and 1 H on its O atoms and the surface with 2 tfac on its Sn atom and 2 H on its O atoms. Molecules' shapes and spins were searched with the learned potential OrbMol-v2. DFT relaxed the lowest one or few of each, and its own lowest is given. A lower form may exist."}, "known_errors": ["This sort missed our check against whether acetylacetone etches oxide powders continuously, a little or not at all, which tests only an order. Over 9 cases, the energy of an atom's whole removal from one flat face in r²SCAN+rVV10 put 7 of 20 like pairs (35%) in the measured order, where the mark was 75% and chance gives 50%. So these energies alone don't tell which oxides an acid etches. No other acid was tested. Split afterwards, 4 of 6 pairs of one valence were right, but only 3 of the other 14. The likely reason is that these energies lack the entropy of the gas that is used up, and so favour a metal that takes more ligands.", "A search with twice the effort and another seed led DFT to a form of one of the changed surfaces over 0.1 eV lower in 11 of 46 repeated cases (by up to 1.33 eV). Those repeats were made without any deeper search. On halides, slabs with 1.5 to 2.1 times the atoms changed 12 cases' energies by 0.076 eV on average (2.1% of their mean size), and by at most 0.22. VASP, on the same structures and where it found the same total moments, changed 26 cases' energies by 0.035 eV on average (1.3% of their mean size), and by at most 0.18. A finer k-mesh changed 24 cases' energies by 0.007 eV on average (0.2% of their mean size), and by at most 0.08.", "With two or more ligands on the atom, one search alone can miss a far lower form. ", "Molecules and crystals passed our check of the changes between like cases, against measured or tabulated enthalpies, which include the vibrations that these energies lack. r²SCAN+rVV10's mean errors, with their shares of the enthalpies' mean size, were 0.17 eV (5%) for 19 sublimations of halides, 0.10 eV (9%) for 13 gaseous dimers and adducts, 0.31 eV (33%) for 9 gas reactions that each exchange two to four F for Cl (half of it from InF₃ alone) and 0.33 eV (35%) for 4 reactions that form gaseous acetylacetonates. In the first two groups its values mostly lie above the enthalpies. On r²SCAN+rVV10's structures the four shares were 4, 8, 50 and 52% in HSE06-D3(BJ); 11, 10, 39 and 46% in rev-vdW-DF2; 43, 42, 41 and 53% in RPBE; 4, 5, 35 and 24% in ωB97M-V.", "Energies are electronic ones, extrapolated to no smearing, with no zero-point, thermal or entropy terms and no spin–orbit coupling. They hold for this slab and coverage, and the slab's size wasn't varied for this case.", "These are differences between minima. No barrier was calculated, nor any decomposition of the ligands, and each gas is the one written molecule, though some would condense or form larger ones."], "doubts": ["Binding on this face changes with the number of layers. On the bare slab, split water is bound about 0.1 eV (6%) more weakly than with five or six.", "Some of these results are doubtful; see the notes after them."], "values": [{"quantity": "energy to take up the last ligand from its acid", "definition": "[the surface with 1 tfac on its Sn atom and 1 H on its O atoms] + Htfac → [the surface with 2 tfac on its Sn atom and 2 H on its O atoms]", "eV": {"r²SCAN+rVV10": -0.27, "HSE06-D3(BJ)": 0.03, "rev-vdW-DF2": 0.0, "RPBE": 1.51, "ωB97M-V": -0.37}, "agreement": "The 4 methods with dispersion lie on both sides of zero, and span 0.40 eV, or 148% of r²SCAN+rVV10's value. RPBE, without dispersion, has the opposite sign to r²SCAN+rVV10."}], "notes": ["In the search for the surface with 2 tfac on its Sn atom and 2 H on its O atoms, the learned potential met a form 2.48 eV below its own lowest, in which a ligand was no longer bonded to the reacting atom, and which DFT didn't calculate. That form was passed over, so the state may be metastable.", "With 2 tfac, 1 proton lies under the surface, and no way there was calculated. So that state's energy isn't that of binding on top."], "states": {"about": "All of these are r²SCAN+rVV10's, unless a key names another method. An atom's number is its place in the cell, and a bonded neighbour is any atom within about 1.3 times the sum of the covalent radii. A slab's gap and edges are those of the whole thin slab at its k-points, surface states and underside included, so they aren't the material's own. The dipole is the whole cell's, and is positive where its positive end is on top. Numbers differ from state to state. Positions are those of the reacting atom, its ligands and their bonded neighbours, or of the atoms around a vacancy, with the vacuum along +z.", "each": [{"state": "the starting surface", "formula": "Sn₄₈O₉₆", "bonded_neighbours_Å": {"Sn116": "O104 1.98, O127 2.05, O128 2.05, O134 2.05, O133 2.05"}, "bonds_that_tie_it_to_the_surface_Å": {"Sn116": [1.98, 2.05, 2.05, 2.05, 2.05]}, "bader_charges_e": {"Sn116": 2.53}, "gap_eV": {"r²SCAN+rVV10": 1.44, "HSE06-D3(BJ)": 2.43}, "band_edges_from_the_vacuum_eV": {"r²SCAN+rVV10": {"highest_filled": -7.84, "lowest_empty": -6.4}, "HSE06-D3(BJ)": {"highest_filled": -8.65, "lowest_empty": -6.22}}, "dipole_e_Å": -0.02, "positions_Å": "O104 12.41 4.58 15.33; Sn116 12.40 4.58 17.31; O127 10.38 4.69 17.60; O128 13.00 6.52 17.60; O133 11.81 2.64 17.60; O134 14.43 4.48 17.60"}, {"state": "the surface with 1 tfac on its Sn atom and 1 H on its O atoms", "formula": "Sn₄₈C₅H₅O₉₈F₃", "other_starts_relaxed_by_dft_lie_higher_by_eV": [0.05, 0.19], "bonded_neighbours_Å": {"Sn116": "O127 2.04, O104 2.05, O133 2.06, O128 2.07, O134 2.08, O155 2.09", "H145": "O140 0.97"}, "bonds_that_tie_it_to_the_surface_Å": {"Sn116": [2.04, 2.05, 2.06, 2.07, 2.08]}, "ligands'_bonds_to_metal_atoms_Å": ["tfac: O146–Sn115 2.09, O155–Sn116 2.09"], "rise_from_its_starting_place_Å": 0.11, "bader_charges_e": {"Sn116": 2.63, "O146": -1.25, "O155": -1.28, "sum over the ligands": -0.71}, "gap_eV": {"r²SCAN+rVV10": 1.33, "HSE06-D3(BJ)": 2.05}, "dipole_e_Å": 0.49}, {"state": "the surface with 2 tfac on its Sn atom and 2 H on its O atoms", "formula": "Sn₄₈C₁₀H₁₀O₁₀₀F₆", "other_starts_relaxed_by_dft_lie_higher_by_eV": [0.0, 0.0, 0.36], "bonded_neighbours_Å": {"Sn116": "O133 2.05, O170 2.06, O134 2.07, O128 2.08, O127 2.16, O155 2.23", "H145": "O144 0.97", "H160": "O104 0.98"}, "bonds_that_tie_it_to_the_surface_Å": {"Sn116": [2.05, 2.07, 2.08, 2.16]}, "ligands'_bonds_to_metal_atoms_Å": ["tfac: O146–Sn117 2.14, O155–Sn116 2.23", "tfac: O161–Sn115 2.12, O170–Sn116 2.06"], "rise_from_its_starting_place_Å": 0.9, "bader_charges_e": {"Sn116": 2.62, "O146": -1.26, "O155": -1.26, "O161": -1.24, "O170": -1.25, "sum over the ligands": -1.43}, "gap_eV": {"r²SCAN+rVV10": 1.2, "HSE06-D3(BJ)": 1.95}, "band_edges_from_the_vacuum_eV": {"r²SCAN+rVV10": {"highest_filled": -6.24, "lowest_empty": -5.04}, "HSE06-D3(BJ)": {"highest_filled": -6.79, "lowest_empty": -4.84}}, "dipole_e_Å": 0.9, "positions_Å": "O104 12.35 4.66 15.41; Sn115 9.83 2.76 17.46; Sn116 12.48 4.52 18.22; Sn117 15.01 6.40 17.42; Sn118 17.66 8.23 17.32; O127 10.48 4.72 17.45; O128 12.94 6.47 17.67; O133 11.87 2.63 17.71; O134 14.41 4.43 17.48; O144 13.16 9.12 18.90; H145 13.66 8.48 19.44; O146 14.97 6.98 19.48; C147 15.76 6.59 20.44; C148 16.73 7.68 20.89; F149 17.56 7.31 21.85; F150 17.53 8.10 19.83; F151 16.06 8.77 21.28; C152 15.74 5.39 21.08; C153 14.77 4.37 20.79; C154 14.91 3.07 21.50; O155 13.82 4.58 20.01; H156 16.49 5.19 21.83; H157 15.81 2.58 21.11; H158 14.05 2.43 21.31; H159 15.06 3.24 22.56; H160 11.78 5.36 15.78; O161 9.48 2.44 19.53; C162 9.02 2.99 20.57; C163 7.77 2.27 21.13; F164 7.17 1.51 20.19; F165 6.86 3.12 21.61; F166 8.12 1.44 22.13; C167 9.51 4.06 21.29; C168 10.66 4.76 20.89; C169 11.12 5.98 21.59; O170 11.30 4.33 19.89; H171 8.96 4.39 22.16; H172 10.64 6.10 22.56; H173 10.86 6.83 20.95; H174 12.21 5.97 21.70"}, {"state": "Htfac", "formula": "C₅H₅O₂F₃", "bonded_neighbours_Å": {"H1": "O11 1.02"}, "bader_charges_e": {"H1": 0.65, "O11": -1.19}}]}, "notes_on_the_results": {"doubts": ["In the surface with 2 tfac on its Sn atom and 2 H on its O atoms the ligands come within 2.9 Å of their periodic images, so its energy is that of a crowded layer."]}, "run_times": ["r²SCAN+rVV10 relaxation in our DFT code, with the learned potential PET-MAD choosing the steps, 8 runs (144 to 174 atoms): 77 to 331 s each on 16 vCPUs (AMD EPYC, Intel Xeon).", "r²SCAN+rVV10 single point in our DFT code, with a search for lower electronic states, 8 runs (144 to 174 atoms): 75 to 251 s each on 16 vCPUs (AMD EPYC, Intel Xeon).", "search for low forms with the learned potential PET-MAD and D3(BJ), 6 runs (147 to 174 atoms): 2,015 to 4,914 s each on 16 vCPUs (AMD EPYC, Intel Xeon).", "search for low forms with the learned potential PET-MAD and D3(BJ) (144 atoms): 1,638 s on 32 vCPUs (Intel Xeon).", "rev-vdW-DF2 single point in our DFT code, with a search for lower electronic states, 3 runs (144 to 174 atoms): 55 to 294 s each on 16 vCPUs (AMD EPYC, Intel Xeon).", "RPBE single point in our DFT code, with a search for lower electronic states, 3 runs (144 to 174 atoms): 53 to 138 s each on 16 vCPUs (AMD EPYC, Intel Xeon).", "HSE06-D3(BJ) single point in our DFT code, with a search for lower electronic states (144 atoms): 14 s on one H200.", "ωB97M-V single point in our DFT code, with a search for lower electronic states (144 atoms): 31 s on one H200.", "HSE06-D3(BJ) single point in our DFT code, with a search for lower electronic states (159 atoms): 572 s on 16 vCPUs (AMD EPYC).", "ωB97M-V single point in our DFT code, with a search for lower electronic states (159 atoms): 2,039 s on 16 vCPUs (Intel Xeon).", "HSE06-D3(BJ) single point in our DFT code, with a search for lower electronic states (174 atoms): 21 s on one H100.", "ωB97M-V single point in our DFT code, with a search for lower electronic states (174 atoms): 53 s on one H100.", "search for a molecule's low forms with the learned potential OrbMol-v2 (15 atoms): 101 s on 8 vCPUs (AMD EPYC).", "r²SCAN+rVV10 relaxation of a molecule in our DFT code, with the learned potential OrbMol-v2 choosing the steps (15 atoms): 47 s on 16 vCPUs (AMD EPYC).", "r²SCAN+rVV10 single point of a molecule in our DFT code, with a search for lower electronic states (15 atoms): 43 s on 16 vCPUs (AMD EPYC).", "rev-vdW-DF2 single point of a molecule in our DFT code, with a search for lower electronic states (15 atoms): 20 s on 16 vCPUs (AMD EPYC).", "RPBE single point of a molecule in our DFT code, with a search for lower electronic states (15 atoms): 10 s on 16 vCPUs (AMD EPYC).", "HSE06-D3(BJ) single point of a molecule in our DFT code, with a search for lower electronic states (15 atoms): 19 s on one H200.", "ωB97M-V single point of a molecule in our DFT code, with a search for lower electronic states (15 atoms): 22 s on one H200."]}